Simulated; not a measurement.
{"formula": "KSrCdBr5", "space_group": "C2/c", "property": "band gap", "method": {"name": "HSE06, without phonons or spin–orbit coupling, but for the values that name the coupling", "program": "dft"}, "values": {"band_gap_eV": 4.56, "gap_type": "direct", "valence_top_at": "Γ", "conduction_bottom_at": "Γ", "least_direct_gap_eV": 4.56, "band_gap_with_spin_orbit_eV": 4.46}, "structure": {"cell": {"a": 9.532, "b": 12.845, "c": 10.424, "beta": 112.5}, "sites": [["K", "4e", 0, 0.3546, 0.25], ["Sr", "4a", 0, 0, 0], ["Cd", "4e", 0, 0.6803, 0.25], ["Br", "4e", 0, 0.1048, 0.25], ["Br", "8f", 0.1399, 0.2082, 0.6283], ["Br", "8f", 0.1709, 0.4398, 0.9534]], "relaxed_in": "r²SCAN+rVV10", "starting_structure": "a calculated one from the Alexandria database"}, "ground_state": {"method": "r²SCAN+rVV10", "program": "dft", "energy_above_hull_meV_per_atom": 81, "band_gap_eV": 3.86, "magnetic_order": "none"}, "notes_on_the_results": {"notes": ["The gap with spin–orbit coupling is HSE06's, less the 0.10 eV that the coupling takes from the gap in r²SCAN on this structure."], "on_the_method": {"known_error": "In our tests on ten ionic halides to which it gave 4 to 6 eV, HSE06 was 1.1 to 2.6 eV narrower than the measured band gap."}}, "run_times": {"this_property": ["HSE06 single point with band energies (16 atoms, 12 k-points, bands at 4 k-points): 52 s on 16 vCPUs (Intel Xeon).", "r²SCAN single point (16 atoms, 18 k-points): 20 s on 4 vCPUs (Intel Xeon).", "r²SCAN single point (16 atoms, 84 k-points): 23 s on 16 vCPUs (Intel Xeon).", "r²SCAN single point with band energies (16 atoms, 18 k-points, bands at 54 k-points): 16 s on 16 vCPUs (Intel Xeon).", "r²SCAN single point with band energies (16 atoms, 18 k-points, bands at 5 k-points): 22 s on 4 vCPUs (Intel Xeon).", "r²SCAN+SOC single point with band energies (16 atoms, 18 k-points, with a search for the band edges over many further k-points): 20 s on 16 vCPUs (Intel Xeon).", "Together these used 32 vCPU-minutes.", "Of these, the runs added for a study of the band edges with spin–orbit coupling (methods run: r²SCAN, r²SCAN+SOC) used 19 vCPU-minutes.", "A calculation may also rest on runs that weren't added for it."]}}